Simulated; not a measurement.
{"formula": "Sc4ZrN4", "space_group": "I4/m", "property": "Bader charges", "method": {"name": "r²SCAN, with Bader's analysis of the density", "program": "our DFT code", "known_error": "In our tests on over 100 crystals, our DFT code's and VASP's mean charges of an element differed by 0.01 e in the median, and by about 0.3 e at most, in perchlorates, where our DFT code's match a calculation with all the electrons."}, "notes": ["A Bader charge is not an oxidation state: in a salt it's usually smaller, and in an alloy it also counts how the atoms share the space.", "Our own script averages the atoms' charges, and gives any maximum of the density on a bond between two like atoms of a non-metal or metalloid to those atoms.", "Electrons between the atoms, as in an electride, count as an atom's unless the density has a maximum there."], "structure": {"cell": {"a": 7.193, "c": 4.499}, "sites": [["Sc", "8h", 0.1865, 0.3908, 0], ["Zr", "2a", 0, 0, 0], ["N", "8h", 0.0983, 0.7033, 0]], "relaxed_in": "r²SCAN", "starting_structure": "a calculated one from the Alexandria database"}, "values": {"mean_charges_e": {"Sc": 1.71, "Zr": 1.02, "N": -1.96}, "mean_basin_volumes_Å3": {"Sc": 9.8, "Zr": 20.3, "N": 14.2}}, "ground_state": {"method": "r²SCAN", "program": "our DFT code", "energy_above_hull_meV_per_atom": 52, "magnetic_order": "none"}, "run_times": {"this_property": ["Our DFT code, r²SCAN single point with Bader charges (9 atoms, 768 k-points): 16 s on 4 vCPUs (AMD EPYC)."]}}